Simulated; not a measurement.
{"formula": "Ba2Pt3Ga", "space_group": "Pmm2", "property": "plasma frequency and Fermi velocity", "method": {"name": "r²SCAN", "program": "The DFT code and BoltzTraP2 26.3.1", "known_error": "In our tests on 28 metals, its plasma frequencies missed the measured ones by 13% in the median and were mostly too high, most of all in the magnets Fe and FeSn, at 1.7 and 2.6 times the measured."}, "notes": ["BoltzTraP2 interpolated the bands from 544 irreducible k-points. The sums over the Fermi surface are at 300 K, without spin–orbit coupling. The plasma frequency is Drude's, unscreened. All electrons are taken to have one mean free path λ, which isn't calculated. Correlations that make electrons heavier are left out."], "structure": {"cell": {"a": 4.29, "b": 4.61, "c": 7.945}, "sites": [["Ba", "1a", 0, 0, 0], ["Ba", "1c", 0.5, 0, 0.4615], ["Pt", "1b", 0, 0.5, 0.3243], ["Pt", "1b", 0, 0.5, 0.6532], ["Pt", "1d", 0.5, 0.5, 0.1193], ["Ga", "1d", 0.5, 0.5, 0.8123]], "relaxed_in": "r²SCAN", "starting_structure": "a calculated one from the Alexandria database"}, "values": {"plasma_frequency_eV": 3.18, "rms_fermi_velocity_1e5_m_per_s": 4.48, "resistivity_times_mean_free_path_1e-16_ohm_m2": 23.9, "lowest_plasma_frequency_eV": 2.54, "highest_plasma_frequency_eV": 3.61, "resistivity_times_mean_free_path_along_best_axis_1e-16_ohm_m2": 19.4, "resistivity_times_mean_free_path_along_worst_axis_1e-16_ohm_m2": 41.2}, "ground_state": {"method": "r²SCAN", "program": "dft", "energy_above_hull_meV_per_atom": 75, "magnetic_order": "none"}, "notes_on_the_results": {"notes": ["The plasma frequency is 3.61 eV along c, 3.28 along a and 2.54 along b, with a root mean square of 3.18. On their own k-mesh, these sums have 0.50 states per eV and atom at the Fermi level.", "The resistivity times λ is 19.4 × 10⁻¹⁶ Ω m² along c, 20.0 along a and 41.2 along b, with a harmonic mean of 23.9."]}, "run_times": {"this_property": ["r²SCAN single point with band energies (6 atoms, 280 k-points, bands at 92 k-points): 28 s on 4 vCPUs (AMD EPYC).", "r²SCAN single point with band energies, 4 runs (6 atoms, 280 k-points): from 7 s (bands at 224 k-points) to 20 s (bands at 544 k-points) on 16 vCPUs (AMD EPYC), summing to 57 s.", "BoltzTraP2, band interpolation and Boltzmann transport, 3 runs (6 atoms): from 4 s (3 bands, 92 irreducible k-points) to 5 s (4 bands, 544 irreducible k-points) on 4 vCPUs (AMD EPYC), summing to 14 s.", "Together these used 18 vCPU-minutes."]}}